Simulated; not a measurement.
{"formula": "Hf6Zn5Al", "space_group": "Immm", "property": "optical response and colour of a metal", "method": {"name": "r²SCAN", "program": "dft", "known_error": "In our tests on 21 metals, its reflectance near 633 nm missed the measured one by 4 percentage points in the median, but by 19 to 28 in copper, TiN and AuAl₂, and in an earlier test by 38 in VN."}, "notes": ["The spectrum is that of independent particles, without local fields or spin–orbit coupling. The free electrons' damping isn't calculated, but taken as 0.1 eV. The transitions between bands are smeared by 0.1 eV, and their lifetimes, which would smooth peaks and dips, are left out.", "A reflectance is a flat surface's at normal incidence, and the colour is that of its mirror reflection in daylight. They and ε are means over polarisations. The film is free-standing and has that mean ε, and the sunlight is AM1.5G. The sphere is far smaller than the wavelength, and a value for a range is a mean over photon energy.", "The lowest plasmon is taken as the first energy at which ε₁ rises through zero with an ε₂ under 2, or under 5 if that zero is sharp. The strongest peak of energy loss can lie far higher. Over 8 eV ε₁ often grazes zero, so the plasmon can be many eV wide, and another zero could have counted. Its energy hasn't been tested against measurement."], "values": {"unscreened_plasma_energy_of_free_electrons_eV": 3.09, "polarisation_of_plasmon_and_onset": "none, as they are those of the mean ε", "lowest_plasmon_eV": 16.11, "interband_onset_eV": null, "reflectance_percent": {"450 nm": 56, "550 nm": 57, "633 nm": 58, "650 nm": 58}, "permittivity_at_633_nm": {"ε1": 4.2, "ε2": 30}, "interband_ε2": {"0.5 eV": 36, "0.75 eV": 29, "1 eV": 23, "1.25 eV": 21, "1.5 eV": 26, "2 eV": 29, "3 eV": 16, "5 eV": 6.3}, "colour_CIELAB": {"L*": 80, "a*": 0, "b*": 1, "C*": 1}, "sunlight_absorbed_by_an_opaque_piece_percent": 44, "daylight_through_a_10_nm_film_percent": 17, "width_of_hyperbolic_range_eV": 0.0, "absorption_of_a_small_sphere_in_water_um2_per_um3": {"400 to 700 nm": 12, "700 to 1350 nm": 3.8}, "mean_interband_ε2_from_800_to_2500_nm": 26}, "structure": {"cell": {"a": 4.635, "b": 6.632, "c": 13.911}, "sites": [["Hf", "4g", 0, 0.2456, 0], ["Hf", "8l", 0, 0.2521, 0.332], ["Zn", "2b", 0, 0.5, 0.5], ["Zn", "4i", 0, 0, 0.1673], ["Zn", "4j", 0.5, 0, 0.3342], ["Al", "2c", 0.5, 0.5, 0]], "relaxed_in": "r²SCAN", "starting_structure": "a calculated one from the Alexandria database"}, "ground_state": {"method": "r²SCAN", "program": "dft", "energy_above_hull_meV_per_atom": 49, "magnetic_order": "none"}, "notes_on_the_results": {"notes": ["The free electrons' plasma energy is 3.09 eV (3.2 along a, 3.1 along b and 3.0 along c). The mean ε₁ first rises through zero at 0.62 eV, but with an ε₂ of 37 that is too damped to count as a plasmon. The lowest zero that is sharp, or has little loss, is the plasmon at 16.11 eV.", "Up to 8 eV, the mean ε₂ of the transitions between bands has a local peak of 32 at 1.8 eV. It is already over 1 at 0.3 eV, the lowest energy that is looked at, so no onset is given. A clear window, in which it stays under 1 just above the plasmon, is looked for only where the plasmon lies under 5 eV.", "The absorption of a small sphere of it in water has no strong, clear peak between 0.5 and 5 eV, but rises to 79 μm² per μm³ by 5 eV. The sphere's plasmon needs ε₁ near −3.5 and a small ε₂.", "From 6.06 eV to 6.18 eV, ε₁ is negative for one polarisation and positive for another, and that is the widest of several such stretches. But to count as hyperbolic it has to be larger in size than ε₂ in both, and no such range is 0.05 eV wide. Within that stretch it comes nearest at 6.09 eV, where ε is −0.10 + 4.8i along a, −0.01 + 4.9i along b and 0.10 + 4.7i along c."]}, "run_times": {"this_property": ["r²SCAN single point with independent-particle optics (12 atoms, 320 k-points, 160-point k-mesh for the optics, 204 bands, k·p interpolation between the k-points): 7.9 min on 4 vCPUs (Intel Xeon)."]}}